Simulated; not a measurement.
{"title": "Selective deposition: the packing of a layer of SiMe₃Cl [chlorotrimethylsilane] on bare Mo(110)", "series": [{"series": "Selective deposition: a layer of SiMe₃Cl [chlorotrimethylsilane] on each surface", "what_changes": "the surface"}, {"series": "Selective deposition: a layer of each inhibitor on bare Mo(110)", "what_changes": "the inhibitor"}], "layer": "a layer of SiC₃H₉ and Cl from SiMe₃Cl, held by Si–Mo and C–Mo bonds", "equation": "SiMe₃Cl → SiC₃H₉* + Cl*", "notation": "A star marks what is bound to the surface. The bonds to the face that are named or listed are only those of each molecule's largest fragment.", "method": {"slab": "The slab was cut from the bulk crystal, with 4 atomic layers. The lowest 2 are held at the bulk's places. Its pattern was then repeated in a wider cell. For this record DFT relaxed all but the 44 held atoms of the slab's 88 (Mo₈₈), in a periodic cell of 12.96 by 13.34 Å at 117° (1.54 nm²) that is 22.5 Å high.", "dft": "Plane-wave PAW DFT, with a cutoff of 510 eV (around which the plane waves fade out), a 2×2 mesh of k-points shifted from Γ by 0.5 and 0.5 of a step, Gaussian smearing of 0.2 eV and a dipole correction. Each gas is one molecule in a box, at the same cutoff. Structures were converged on r²SCAN+rVV10's own forces, nearly always to 0.04 eV/Å, and to 0.1 unless a doubt says otherwise, by our optimiser, in which a learned potential only chooses the next point. Each energy is then a single point with a search for lower electronic states, magnetic ones included. The values in optB88-vdW, rev-vdW-DF2 and RPBE are such single points on r²SCAN+rVV10's structures, and not those methods' own minima or saddles. RPBE has no dispersion term, so can put a state that dispersion binds, as it does a large adsorbed molecule, far too high.", "form": "Its form is the product of a first reaction on the clean face: scission of its Si–Cl bond. Our rule on r²SCAN+rVV10's rates picked it as the likeliest to last, of the forms that were calculated.", "search": "Molecules were added one at a time, from 405 starts in all, which the potential PET-MAD (PET-MAD-S 1.6, learned from r²SCAN without spin), with D3(BJ) added, relaxed and ranked. The molecules could change their sites, and evenly spaced starts were tried too. The best were also annealed from 450 K with a second learned potential. At each listed coverage DFT took a few steps from the best few of each search, and relaxed the lowest. A lower packing may exist."}, "known_errors": ["This method's transition states missed our check against measurements: r²SCAN+rVV10 put 18 of 19, mostly of small molecules on silicon and metals, lower against the gas than experiments do, and was off by 0.38 eV on average (76% of their mean size, or 3.7 decades in a rate at 250 °C), and rev-vdW-DF2 by 0.30 eV (59%). A second check judged r²SCAN+rVV10's mean errors by pass marks that we fixed beforehand. Its measurements are mostly of small molecules, and its desorptions mostly of weakly bound ones, near 200 K. The 55 free-energy barriers to desorption from metals were 22% off, mostly too high, which passes, but is no better than guessing one value for all (rev-vdW-DF2 was 30% off, mostly too low, and misses). Without Au and Ag r²SCAN+rVV10's error is 32%, which would miss. The 31 on bare oxides and graphite were 18% off, which passes (rev-vdW-DF2 was 29% off, and misses). The 20 prefactors of desorption were 1.5 decades off, mostly too high, which only just passes, but is no better than guessing one value for all. The 16 free-energy barriers to a first reaction on metals were 26% off, mostly too low, which misses (rev-vdW-DF2 was 26% off, mostly too low, and misses). The 14 free-energy barriers to a layer's decomposition on metals were 51% off, mostly too high, which misses, and is no better than guessing one value for all (rev-vdW-DF2 was 50% off, and misses). The worst was four times too high, in a perfect layer that left its fragments no free site, and 3 more layers gave no value. The 10 chances that a precursor reacts at a collision were 4.2 decades off, too high in 8, which misses, and is no better than guessing one value for all (rev-vdW-DF2 was 4.0 decades off, too high in 8, and misses). About half of those references are our estimates from the dose that saturates a face, whereas the calculation is for its best site. The 12 chances that H₂ or CH₄ reacts at a collision with a metal were 1.6 decades off, too high in 12, which passes (rev-vdW-DF2 was 1.0 decades off, too high in 10, and passes). The 43 full layers' densities were 27% off, which misses. On metals the outcome was right for 42 of 43 molecules that react on heating, and 18 of 27 that leave whole, which misses. Another 5 of its slowest cases hadn't ended. No rate was checked for a precursor of Mo, Ru or Hf, on a native oxide, or for any precursor on a layer.", "Of 30 random early layers that were searched again, twice as hard and from another seed, 28 (nine on conductors) were compared in r²SCAN+rVV10, as the other two had since been given another form. The full layer's count changed in 10 (36%), by one molecule in seven and by two in three, so its density is rough. At the same coverage the mean energy of adding moved by 0.05 eV on average (4% of its mean size), either way. The first molecule's moved by over 0.1 eV in five, and by 0.69 eV (32%) at most.", "Every molecule takes one form, that of the first on the clean face, and counts only if it lies about as close to the face as that. Later reactions, such as further bonds to the face or cross-links, are left out, as are the barriers to adding each molecule. The cell holds a whole number of molecules, so the density comes in steps of 0.65 per nm². A real layer has disorder and gaps that so small a cell can't show.", "Energies are electronic ones, extrapolated to no smearing, with no zero-point, thermal or entropy terms and no spin–orbit coupling. They hold for this slab and coverage, and the slab's size wasn't varied for this case.", "These are calculated steps on ideal slabs, and no forecast of whether or where a film grows, even where the methods agree. A rule that we built on such steps called 22 of 50 published cases of selective deposition rightly (44%), where always saying “no selectivity” gets 25."], "doubts": ["Some of these results are doubtful; see the notes after them."], "coverages": {"about": "An energy of adding is the equation's, for each molecule that was added since the row before, and is negative where that is favourable. Heights are those of each molecule's top atom above the clean face's four highest heavy atoms. The hidden share and the widest opening (a circle's diameter) are of the molecules' van der Waals spheres, seen from straight above. The spacing is the mean distance to the nearest molecule's foot. Charges are Bader's, for each molecule's largest fragment. All but the energies are r²SCAN+rVV10's.", "in_order": [{"molecules": 0, "per_nm2": 0.0, "dipole_e_Å": 0.1, "work_function_eV": 4.76}, {"molecules": 1, "per_nm2": 0.7, "energy_of_adding_eV": {"r²SCAN+rVV10": -2.66, "rev-vdW-DF2": -2.37, "optB88-vdW": -2.23, "RPBE": -0.72}, "bonds_to_the_face": {"Si–Mo": {"for_each_molecule": 3.0, "mean_Å": 2.65}, "C–Mo": {"for_each_molecule": 1.0, "mean_Å": 2.69}}, "heights_Å": [3.5], "spacing_Å": 13.0, "hidden_share": 0.28, "widest_opening_Å": 7.9, "charge_e": -0.35, "dipole_e_Å": 0.67, "work_function_eV": 4.09}, {"molecules": 2, "per_nm2": 1.3, "bonds_to_the_face": {"Si–Mo": {"for_each_molecule": 3.0, "mean_Å": 2.71}, "C–Mo": {"for_each_molecule": 2.0, "mean_Å": 2.64}}, "heights_Å": [4.5, 4.5], "spacing_Å": 6.9, "hidden_share": 0.55, "widest_opening_Å": 5.1, "charge_e": -0.37, "dipole_e_Å": 0.88, "work_function_eV": 3.82}, {"molecules": 3, "per_nm2": 2.0, "is": "the full layer", "bonds_to_the_face": {"Si–Mo": {"for_each_molecule": 3.0, "mean_Å": 2.71}, "C–Mo": {"for_each_molecule": 2.0, "mean_Å": 2.65}}, "heights_Å": [4.5, 4.5, 4.5], "spacing_Å": 5.5, "hidden_share": 0.82, "widest_opening_Å": 2.6, "charge_e": -0.39, "dipole_e_Å": 1.09, "work_function_eV": 3.57}, {"molecules": 4, "per_nm2": 2.6, "is": "one more than the full layer", "bonds_to_the_face": {"Si–Mo": {"for_each_molecule": 2.2, "mean_Å": 2.71}, "C–Mo": {"for_each_molecule": 1.2, "mean_Å": 2.63}}, "heights_Å": [4.5, 4.6, 4.6, 4.6], "spacing_Å": 4.9, "hidden_share": 0.99, "widest_opening_Å": 0.4, "charge_e": -0.31, "dipole_e_Å": 0.95, "work_function_eV": 3.73}]}, "full_layer": {"criterion": "By our own criterion the layer is full once further molecules would each gain over 0.7 eV less than the first, on average. That is, roughly and within bounds of our own, how much more weakly a molecule could bind and still be taken up and stay at 200 °C.", "molecules": 3, "per_nm2": 2.0, "count_by_each_method_among_the_listed_coverages": {"r²SCAN+rVV10": 3, "rev-vdW-DF2": 3, "optB88-vdW": 3, "RPBE": 3}}, "values": [{"quantity": "the energy of adding the first molecule", "eV": {"r²SCAN+rVV10": -2.66, "rev-vdW-DF2": -2.37, "optB88-vdW": -2.23, "RPBE": -0.72}, "agreement": "The slab's 3 methods with dispersion agree on the sign, and span 0.43 eV, or 16% of r²SCAN+rVV10's value. RPBE, without dispersion, has the same sign as r²SCAN+rVV10."}, {"quantity": "the mean energy of adding a molecule, up to the full layer", "eV": {"r²SCAN+rVV10": -2.65, "rev-vdW-DF2": -2.38, "optB88-vdW": -2.31, "RPBE": -0.68}, "agreement": "The slab's 3 methods with dispersion agree on the sign, and span 0.34 eV, or 13% of r²SCAN+rVV10's value. RPBE, without dispersion, has the same sign as r²SCAN+rVV10."}], "notes": ["On a 3×3 mesh of k-points, r²SCAN+rVV10 moves the first molecule's energy by -0.02 eV (1%).", "On a 3×3 mesh of k-points, r²SCAN+rVV10 moves the full layer's mean energy by +0.00 eV (0%).", "optB88-vdW's values are less sure, since the program warned of the cell with 2 molecules, the cell with 3 molecules, the cell with 4 molecules and the layer with a hole (density in vacuum).", "rev-vdW-DF2's values are less sure, since the program warned of the cell with 2 molecules, the cell with 3 molecules, the cell with 4 molecules and the layer with a hole (density in vacuum).", "RPBE's values are less sure, since the program warned of the cell with 2 molecules, the cell with 3 molecules, the cell with 4 molecules and the layer with a hole (density in vacuum)."], "structure": {"about": "The full layer as r²SCAN+rVV10 relaxed it, in Å, without the hydrogens on carbon. The vacuum lies along +z.", "cell_in_the_plane": [[12.96, 0.0], [-6.1, 11.86]], "molecules": ["Si -1.71 11.96 14.80; C -3.53 12.23 15.32; C -0.77 13.04 16.05; C -1.26 10.17 15.36; Cl 2.40 4.84 14.59", "Si 9.46 5.31 14.80; C 8.53 4.21 16.04; C 9.20 7.12 15.36; C 11.29 4.94 15.29; Cl 8.66 0.03 14.58", "Si 5.41 8.15 14.81; C 3.57 8.48 15.28; C 6.32 9.26 16.05; C 5.74 6.35 15.37; Cl -0.71 1.58 14.58"], "atoms_of_the_face_that_they_are_bonded_to": "Mo 6.10 6.47 12.71; Mo 4.15 11.31 12.60; Mo 3.80 8.63 12.68; Mo 3.45 5.94 12.58; Mo 8.06 1.63 12.62; Mo 1.48 10.75 12.60; Mo 0.78 5.38 12.60; Mo 5.33 1.10 12.59; Mo -1.12 10.25 12.72; Mo -1.88 4.84 12.69; Mo 3.02 3.24 12.61; Mo 2.69 0.54 12.70; Mo 8.78 7.00 12.71; Mo 8.39 4.30 12.61; Mo 0.40 2.69 12.60; Mo -0.08 -0.02 12.60; Mo 6.47 9.18 12.61; Mo 10.70 2.18 12.60"}, "notes_on_the_results": {"doubts": ["The program warned of the cell with 2 molecules (density in vacuum).", "The program warned of the cell with 3 molecules (density in vacuum).", "The program warned of the cell with 4 molecules (density in vacuum).", "The program warned of the layer with a hole (density in vacuum)."]}, "run_times": ["search for a layer's packing with the learned potential PET-MAD and D3(BJ), 5 runs (102 to 158 atoms): 336 to 848 s each on 32 vCPUs (AMD EPYC).", "r²SCAN+rVV10 relaxation, with the learned potential PET-MAD choosing the steps, 3 runs (88 to 116 atoms): 86 to 171 s each on 16 vCPUs (AMD EPYC).", "r²SCAN+rVV10 single point, with a search for lower electronic states, 10 runs (88 to 144 atoms): 734 to 1,279 s each on 16 vCPUs (AMD EPYC, Intel Xeon).", "anneals by molecular dynamics, and relaxations with a learned potential, and not DFT, 4 runs (102 to 144 atoms): 100 to 123 s each on one shared H100.", "r²SCAN+rVV10 start of a relaxation, with the learned potential PET-MAD choosing the steps, 20 runs (102 to 144 atoms): 146 to 553 s each on 16 vCPUs (AMD EPYC, Intel Xeon).", "r²SCAN+rVV10 relaxation of a molecule in the DFT code, with the learned potential PET-MAD choosing the steps (14 atoms): 35 s on 8 vCPUs (AMD EPYC).", "r²SCAN+rVV10 single point of a molecule in the DFT code, with a search for lower electronic states (14 atoms): 40 s on 8 vCPUs (AMD EPYC).", "search for a layer's weakest molecule with the learned potential PET-MAD and D3(BJ) (130 atoms): 45 s on 16 vCPUs (AMD EPYC).", "rev-vdW-DF2 single point, with a search for lower electronic states, 6 runs (88 to 144 atoms): 428 to 644 s each on 16 vCPUs (AMD EPYC).", "optB88-vdW single point, with a search for lower electronic states, 6 runs (88 to 144 atoms): 528 to 1,464 s each on 16 vCPUs (AMD EPYC, Intel Xeon).", "RPBE single point, with a search for lower electronic states, 6 runs (88 to 144 atoms): 366 to 1,564 s each on 16 vCPUs (AMD EPYC, Intel Xeon).", "rev-vdW-DF2 single point of a molecule in the DFT code, with a search for lower electronic states (14 atoms): 34 s on 8 vCPUs (AMD EPYC).", "optB88-vdW single point of a molecule in the DFT code, with a search for lower electronic states (14 atoms): 22 s on 8 vCPUs (AMD EPYC).", "RPBE single point of a molecule in the DFT code, with a search for lower electronic states (14 atoms): 22 s on 8 vCPUs (AMD EPYC)."]}